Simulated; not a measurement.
{"material": "amorphous Sb₅₀Ge₁₃Te₂₀Se₁₇", "family": "selector and phase-change alloys", "design": {"base": "Sb", "second": "Ge", "second_percent": 13, "third": "Se", "third_percent": 17, "fourth": "Te", "fourth_percent": 20}, "nominal_atomic_percent": {"Ge": 13.0, "Sb": 50.0, "Se": 17.0, "Te": 20.0}, "method": "One cell of this glass, which learned potentials quenched from the melt and DFT then relaxed. One cell's values scatter about the glass's. The melts were cooled under a load, which was chosen to bring six trial glasses near their measured densities. So fast a quench leaves more disorder than a real glass has, and the composition may really crystallise or unmix. The cells were relaxed in r²SCAN+rVV10 at one k-point, without spin, first by VASP and then more tightly by our DFT code, which moved this cell's atoms by up to 0.20 Å. The density, the neighbours, the spectrum and HSE06's levels are our DFT code's, of the cells as it left them. The moduli, the formation energy and any dielectric constant are VASP's, of the cells as VASP had left them. A cell counts as relaxed if no force is over 0.15 eV/Å. A learned potential proposes how the ions follow a strain or a field, and directions in which it slides are pinned. That can leave one cell's modulus a fifth too high. The moduli are Voigt's averages, an upper bound. Neighbours are counted within 0.4 Å of the sum of their covalent radii but not across four-membered rings, and their means are over the atoms. The mean bond length averages each kind of bond's median. The formation energy is from the elements' crystals and molecules, whose runs had their own cutoff and k-meshes, with no correction. The electrons' responses are plain r²SCAN's. The spectrum is our DFT code's, of independent electrons on a 2×2×2 mesh, with the empty bands raised by HSE06's shift. Tauc's line is fitted where α is 100,000 to 400,000 per cm. The index is at 1550 nm, from that spectrum alone. The index leaves out the defects' absorption, below the Tauc gap or under 0.25 eV in r²SCAN. A nearly gapless cell's index can be a fifth from the others'. In plain r²SCAN this cell's gap is 0.45 eV at Γ, but 0.12 eV on the spectrum's mesh, so a gap at Γ overstates its band gap.", "check_against_measurements": {"summary": "Against measurements on chalcogenide films and glasses, this method's mean error, and its root-mean-square error in a change, were: density 3% low and 4% (32 cases, and 1 with no value); Young's modulus 14% low and 20% (32 cases); index 7% high and 11% (18 cases); dielectric constant κ 4% high and 24% (8 cases, and 2 with no value); Tauc gap 22% low and 29% (27 cases). Over amorphous materials of all sorts, they were 1% high and 2% for 50 bond lengths, and 1% high and 13% for 53 coordination numbers. Between like materials the Tauc gap did no better than predicting no change. There were too few cases to judge dielectric constant κ. No formation energy or thermal conductivity was compared. The check didn't have our DFT code's relaxation, spectra and levels, so the errors with those are untested.", "properties": {"density": {"bar": "met", "least_change_taken_as_resolved": "10%"}, "Young's modulus": {"bar": "missed, with an error in a change of 20%, against a bar of 13% and 44% for predicting no change", "least_change_taken_as_resolved": "22%"}, "refractive index": {"bar": "missed, with an error in a change of 11%, against a bar of 3.5% and 22% for predicting no change", "least_change_taken_as_resolved": "13%"}, "mean bond length": {"bar": "missed, with an error in a change of 2.7% among films, against a bar of 2% and 22% for predicting no change", "least_change_taken_as_resolved": "4%"}, "mean coordination number": {"bar": "missed, with an error in a change of 13% (15% among films), against a bar of 10% and 69% for predicting no change", "least_change_taken_as_resolved": "17%"}}, "failed": {"Tauc gap, between like materials": "an error in a change of 29%, against a bar of 9% and 24% for predicting no change"}}, "atoms_in_the_cell": {"Ge": 13, "Sb": 50, "Se": 17, "Te": 20}, "density_g_per_cm3": 5.815, "youngs_modulus_gpa": null, "mean_coordination": 2.96, "mean_bond_length_angstrom": 2.762, "formation_energy_ev_per_atom": 0.019, "refractive_index": 5.487, "tauc_gap_ev": 0.384, "bulk_modulus_gpa": null, "shear_modulus_gpa": null, "hse06_gap_between_levels_at_gamma_ev": 0.624, "failures": ["It gave no response to a field. As VASP had left it, its Born charges missed their sum rule by over 0.1 e an atom, as a stalled run's can, and it is left out."], "structure_from_the_learned_potential": {"cubic_cell_side_angstrom": 14.445, "positions_angstrom": {"Ge": [[13.665, 11.094, 1.575], [6.769, 1.982, 13.019], [6.513, 13.357, 1.7], [1.988, 8.303, 8.423], [5.694, 0.479, 5.243], [9.795, 1.296, 0.882], [7.39, 1.821, 4.049], [12.07, 7.98, 12.723], [2.448, 5.352, 11.954], [5.973, 2.651, 2.223], [9.824, 11.59, 13.068], [1.338, 1.856, 10.288], [11.815, 4.351, 0.625]], "Sb": [[0.214, 11.865, 13.642], [14.335, 1.897, 12.587], [11.851, 1.922, 9.857], [3.92, 1.466, 9.658], [14.093, 0.837, 8.466], [7.02, 5.727, 5.745], [4.415, 11.511, 6.237], [9.737, 2.668, 7.664], [6.13, 9.504, 4.715], [5.597, 8.795, 1.912], [14.004, 8.399, 4.922], [4.461, 13.222, 12.322], [6.358, 12.245, 10.222], [4.979, 4.7, 11.512], [14.14, 1.122, 1.492], [4.066, 13.229, 3.908], [11.601, 12.38, 2.697], [6.235, 7.174, 10.701], [2.177, 5.158, 5.953], [4.174, 1.735, 12.569], [4.708, 8.031, 8.376], [9.002, 3.774, 5.014], [0.959, 9.376, 10.688], [2.189, 9.874, 0.418], [8.976, 11.928, 6.336], [4.167, 4.205, 8.846], [1.981, 2.589, 2.679], [7.468, 1.324, 9.066], [2.016, 9.889, 6.24], [11.47, 10.551, 5.529], [12.008, 9.085, 7.963], [2.514, 13.519, 7.786], [9.251, 7.169, 7.034], [11.724, 5.235, 6.575], [9.124, 11.394, 1.155], [10.217, 13.998, 12.016], [2.18, 0.812, 5.065], [9.08, 5.438, 13.13], [1.324, 7.595, 2.781], [13.064, 14.026, 11.335], [0.109, 6.703, 7.212], [9.853, 10.069, 9.875], [12.822, 2.839, 5.134], [4.478, 4.662, 3.086], [0.481, 4.854, 3.664], [1.795, 3.915, 14.163], [11.97, 6.518, 4.015], [12.905, 4.146, 11.356], [0.215, 12.164, 6.642], [8.332, 5.604, 9.393]], "Se": [[13.521, 7.61, 10.733], [10.112, 6.923, 11.251], [4.71, 0.829, 1.442], [10.407, 6.249, 0.844], [10.825, 3.354, 13.114], [6.55, 13.941, 7.218], [4.255, 2.301, 5.843], [7.654, 11.542, 4.124], [7.344, 3.409, 0.414], [13.985, 5.305, 0.253], [8.146, 2.937, 11.354], [11.368, 2.776, 2.326], [8.665, 0.151, 2.88], [11.712, 10.415, 12.1], [6.591, 3.649, 8.0], [0.402, 2.789, 6.809], [11.572, 13.902, 0.524]], "Te": [[4.203, 10.468, 9.763], [8.194, 8.774, 0.792], [7.62, 10.418, 12.023], [7.752, 9.762, 7.742], [1.98, 13.13, 10.644], [7.357, 13.936, 13.562], [1.44, 11.129, 2.972], [7.064, 6.079, 2.921], [9.997, 8.599, 4.173], [1.727, 14.005, 0.186], [9.901, 12.945, 9.37], [2.86, 7.898, 12.333], [13.322, 8.593, 1.07], [1.05, 4.596, 9.833], [13.825, 14.193, 3.939], [11.094, 0.731, 6.156], [4.745, 11.086, 0.247], [3.481, 7.509, 4.822], [13.491, 11.263, 9.02], [3.762, 5.862, 0.652]]}}, "structure_relaxed_by_dft": {"cubic_cell_side_angstrom": 14.612, "positions_angstrom": {"Ge": [[13.869, 11.146, 1.81], [6.631, 2.072, 13.166], [7.381, 13.142, 1.787], [2.123, 8.328, 8.648], [5.912, 0.269, 5.056], [10.173, 1.273, 0.771], [7.493, 1.747, 3.874], [12.104, 8.374, 12.879], [2.539, 5.62, 12.197], [5.951, 2.713, 2.179], [9.744, 11.819, 13.058], [1.286, 1.282, 10.32], [12.001, 4.457, 0.489]], "Sb": [[0.144, 11.751, 13.949], [14.472, 1.926, 12.661], [11.897, 1.977, 9.961], [3.968, 1.567, 9.683], [13.941, 0.714, 8.468], [7.129, 5.692, 5.739], [4.493, 11.51, 6.226], [9.835, 2.805, 7.738], [6.131, 9.555, 4.657], [5.569, 8.932, 1.829], [14.093, 8.319, 5.239], [4.578, 13.497, 12.44], [6.445, 12.455, 10.32], [5.019, 4.852, 11.591], [14.539, 1.062, 1.387], [4.158, 13.201, 3.862], [11.961, 12.733, 2.895], [6.374, 7.24, 10.78], [2.02, 5.275, 5.959], [4.055, 1.753, 12.566], [4.882, 8.293, 8.531], [9.024, 3.657, 5.022], [1.066, 9.562, 10.852], [2.115, 9.813, 0.425], [8.794, 12.38, 6.345], [4.092, 4.323, 8.966], [2.321, 2.308, 2.653], [7.613, 1.523, 9.403], [2.094, 9.867, 6.404], [12.0, 10.372, 5.57], [12.134, 9.165, 8.221], [2.553, 13.49, 7.917], [9.342, 7.091, 6.941], [11.8, 5.274, 6.789], [9.549, 11.487, 1.093], [9.824, 14.195, 11.799], [2.425, 0.605, 5.096], [9.278, 5.738, 13.262], [1.158, 7.806, 2.935], [12.811, 14.372, 11.623], [0.184, 6.698, 7.675], [9.888, 10.249, 9.811], [12.87, 2.855, 5.286], [4.585, 4.764, 3.23], [0.328, 5.005, 3.656], [1.784, 4.158, 14.385], [12.244, 6.391, 4.163], [13.114, 4.181, 11.408], [0.312, 12.214, 6.744], [8.288, 5.557, 9.384]], "Se": [[13.745, 7.868, 11.04], [10.357, 7.163, 11.442], [4.392, 1.044, 1.468], [10.569, 6.31, 0.877], [10.925, 3.561, 13.137], [6.867, 14.0, 7.1], [4.52, 2.046, 5.911], [7.619, 11.669, 4.084], [7.216, 3.561, 0.316], [14.1, 5.536, 14.597], [8.092, 3.033, 11.514], [11.711, 2.821, 2.149], [9.069, 0.179, 2.83], [11.708, 10.768, 12.087], [6.624, 3.731, 8.157], [0.218, 2.734, 7.002], [11.832, 13.936, 0.571]], "Te": [[4.303, 10.675, 9.947], [8.201, 8.988, 0.818], [7.495, 10.669, 12.283], [7.813, 10.099, 7.698], [1.918, 13.307, 10.787], [7.304, 14.241, 13.763], [1.461, 11.117, 3.217], [7.11, 6.136, 2.909], [10.144, 8.737, 4.338], [1.77, 13.869, 0.178], [10.247, 13.003, 9.193], [3.109, 8.174, 12.583], [13.336, 8.642, 1.435], [1.175, 4.804, 10.083], [14.046, 14.509, 3.951], [11.141, 0.768, 6.28], [4.56, 11.185, 0.367], [3.489, 7.611, 5.027], [13.759, 11.299, 9.139], [3.669, 6.005, 0.858]]}}, "structure_as_vasp_had_left_it": {"cubic_cell_side_angstrom": 14.595, "positions_angstrom": {"Ge": [[13.837, 11.133, 1.743], [6.648, 2.068, 13.179], [7.374, 13.149, 1.782], [2.124, 8.279, 8.63], [5.887, 0.298, 5.084], [10.113, 1.304, 0.849], [7.491, 1.758, 3.911], [12.086, 8.34, 12.867], [2.545, 5.659, 12.178], [5.95, 2.696, 2.196], [9.72, 11.786, 13.016], [1.307, 1.293, 10.32], [12.004, 4.439, 0.547]], "Sb": [[0.157, 11.798, 13.882], [14.478, 1.907, 12.68], [11.899, 2.0, 9.972], [3.999, 1.553, 9.704], [13.929, 0.687, 8.48], [7.095, 5.683, 5.764], [4.443, 11.553, 6.236], [9.851, 2.807, 7.747], [6.077, 9.56, 4.638], [5.559, 8.898, 1.804], [14.053, 8.274, 5.217], [4.403, 13.469, 12.414], [6.389, 12.5, 10.375], [5.025, 4.847, 11.595], [14.45, 1.09, 1.401], [4.148, 13.242, 3.825], [11.932, 12.691, 2.877], [6.382, 7.246, 10.79], [2.041, 5.265, 5.953], [4.057, 1.775, 12.598], [4.899, 8.24, 8.496], [9.04, 3.685, 5.032], [1.071, 9.576, 10.8], [2.119, 9.807, 0.343], [8.798, 12.367, 6.312], [4.126, 4.306, 8.952], [2.226, 2.444, 2.616], [7.629, 1.496, 9.418], [2.083, 9.844, 6.394], [11.962, 10.329, 5.553], [12.118, 9.096, 8.202], [2.474, 13.564, 7.746], [9.291, 7.113, 6.984], [11.781, 5.261, 6.782], [9.54, 11.478, 1.081], [9.794, 14.155, 11.726], [2.395, 0.648, 5.069], [9.268, 5.667, 13.266], [1.126, 7.831, 2.893], [12.808, 14.34, 11.608], [0.158, 6.654, 7.677], [9.847, 10.182, 9.786], [12.956, 2.889, 5.308], [4.593, 4.765, 3.233], [0.335, 4.944, 3.674], [1.82, 4.143, 14.371], [12.144, 6.391, 4.138], [13.122, 4.186, 11.452], [0.252, 12.171, 6.644], [8.322, 5.557, 9.409]], "Se": [[13.756, 7.85, 11.045], [10.364, 7.064, 11.415], [4.383, 1.062, 1.469], [10.553, 6.285, 0.898], [10.939, 3.506, 13.179], [6.834, 13.941, 7.113], [4.492, 2.077, 5.93], [7.611, 11.641, 4.05], [7.209, 3.583, 0.342], [14.102, 5.513, 0.019], [8.085, 3.05, 11.51], [11.732, 2.832, 2.238], [9.066, 0.159, 2.913], [11.689, 10.726, 12.061], [6.641, 3.709, 8.147], [0.305, 2.713, 7.042], [11.77, 13.943, 0.573]], "Te": [[4.295, 10.681, 9.825], [8.19, 8.973, 0.782], [7.464, 10.626, 12.25], [7.821, 10.011, 7.624], [1.917, 13.29, 10.78], [7.465, 14.275, 13.765], [1.432, 11.056, 3.191], [7.119, 6.156, 2.93], [10.12, 8.681, 4.282], [1.772, 13.878, 0.26], [10.251, 12.913, 9.105], [3.17, 8.225, 12.534], [13.306, 8.631, 1.347], [1.18, 4.791, 10.07], [14.015, 14.482, 3.969], [11.173, 0.768, 6.299], [4.564, 11.193, 0.389], [3.465, 7.632, 4.969], [13.73, 11.269, 9.092], [3.696, 6.011, 0.846]]}}, "notes_on_the_results": {"why_null": "Values of youngs_modulus_gpa, bulk_modulus_gpa and shear_modulus_gpa that aren't known to be sound are left out."}, "run_times": ["melt and quench on a learned NEP in LAMMPS, and an anneal on PET-MAD-S 1.6, 6 runs (100 atoms): 942 to 1,284 s each on 4 vCPUs (AMD EPYC, Intel Xeon).", "r²SCAN+rVV10 relaxation in our DFT code, 6 runs (100 atoms): 82 to 337 s each on 8 vCPUs (AMD EPYC, Intel Xeon).", "r²SCAN optical spectrum and HSE06 levels in our DFT code, 6 runs (100 atoms): 100 to 360 s each on 16 vCPUs (AMD EPYC, Intel Xeon)."]}